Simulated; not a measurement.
{"formula": "SrIrF6", "space_group": "R-3", "property": "magnetic ground state among collinear orders", "method": {"name": "r²SCAN", "program": "The DFT code, and the DFT code for spin–orbit coupling, in r²SCAN's locally collinear form", "known_error": "On insulators without a U in our tests, it told rightly whether a magnet has a net moment or is an antiferromagnet in 124 of 135, missed measured ordered moments by 0.4 μB on average, and gave an order to 9 of 22 that really have none. Its competing phases and elements may have used one too. Put on one zero, their energies agreed within 0.13 meV per atom in nine of ten, but about one magnetic run in fifty ended in another state."}, "notes": ["The moments are spins alone, and a site's is that within a sphere whose radius is about 0.4 of its atom's shortest bond. That holds only a third to three quarters of a 4d or 5d ion's spin.", "The values with spin–orbit coupling rest on a further run, with no atom moved and the spins started along c. All the others leave it out.", "The magnetic orders were compared without spin–orbit coupling, which is strong on Ir, and can change which is lowest."], "caution": "Some of these results are doubtful; see the notes after them.", "values": {"magnetic_order": "ferromagnetic", "kind_of_order_is_decided_in_this_method": false, "net_moment_μB_per_formula_unit": 1.0, "magnetisation_T": 0.091, "site_moments_μB": {"Ir": 0.52, "F": 0.04}, "with_spin_orbit": {"sizes_of_spin_moments_μB": {"Ir": 0.09}, "net_spin_moment_μB_per_formula_unit": 0.18}, "without_it_on_the_same_k_points": {"sizes_of_spin_moments_μB": {"Ir": 0.53}, "net_spin_moment_μB_per_formula_unit": 1.0}, "list_of_orders": [{"order": "parallel spins", "energy_meV_per_magnetic_atom": 0}, {"order": "spins opposed in 2/3 of the Ir–Ir pairs at 5.37 Å and 1/3 at 5.99 Å", "energy_meV_per_magnetic_atom": 0.1}, {"order": "spins opposed in 2/3 of the Ir–Ir pairs at 5.37 Å and 2/3 at 5.99 Å", "energy_meV_per_magnetic_atom": 0.2}, {"order": "spins opposed in none of the Ir–Ir pairs at 5.37 Å and all at 5.99 Å", "energy_meV_per_magnetic_atom": 0.3}]}, "structure": {"cell": {"a": 5.365, "c": 15.367}, "sites": [["Sr", "3a", 0, 0, 0], ["Ir", "3b", 0, 0, 0.5], ["F", "18f", 0.0526, 0.3659, 0.2417]], "relaxed_in": "r²SCAN", "starting_structure": "a calculated one, made by putting other elements into a structure from the Materials Project or the Crystallography Open Database and relaxing it with the learned potential PET-OMat"}, "ground_state": {"method": "r²SCAN", "program": "The DFT code, and the DFT code for spin–orbit coupling, in r²SCAN's locally collinear form", "energy_above_hull_meV_per_atom": 34}, "notes_on_the_results": {"notes": ["By their coarse meshes of k-points, the list's energies can be several meV off.", "The lowest orders that were compared lie within 1 meV per magnetic atom of each other, so in this method the crystal would order only below about 10 K, if at all, unless other pairs of spins couple more strongly.", "The crystal lies 34 meV per atom above another structure of this formula, one built by analogy with a form of BaIrF₆, in space group P-1.", "The magnetic order is undecided, since the lowest states are too close to rank with confidence. One of them has opposed spins and no net moment, and the values are for another.", "This is the lowest state found from nine collinear starts. The list's distances and energies, per Ir, are from rougher runs with fewer k-points, on the structure relaxed from parallel spins. With the full k-points, and relaxed only where that promised a gain, the best other state lies 0.1 meV per Ir higher. The gap depends on the order: in r²SCAN and on the same k-points, another state, with opposed spins and no net moment, has a gap that is 0.09 eV wider. The list leaves out the state without moments, which lies at +321.", "Without a U, the gap in r²SCAN of a compound with moments on an open d shell can be several times too narrow.", "The two runs' gaps are 0.75 eV with the coupling and 0.51 eV without it, and the gap that is given adds that change to the ground state's own.", "With spin–orbit coupling, Ir's spin density can point many ways within each atom, and r²SCAN has no unique form for that. The run with it takes the locally collinear form, which follows the spin's direction at each point. The gap and Ir's spin can depend strongly on that choice, and on the code. The projected form, which is the DFT code's default and takes only the spin along one axis, tends to give narrower gaps, and the multicollinear form wider ones. None is known to be the most accurate.", "The integral of the spin density's size, whatever its direction, is 1.08 μB per formula unit with the coupling and 1.08 without it."]}}